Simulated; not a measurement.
{"formula": "ScGa2Cl5", "space_group": "C2/c", "property": "refractive index and optical absorption", "method": {"name": "r²SCAN+rVV10 by independent particles, moved to HSE06's gap, without excitons, local fields, phonons or spin–orbit coupling", "program": "dft", "known_error": "In our tests on 54 crystals with direct gaps over 1.2 eV, it missed the refractive index measured below the gap by 3% on average, while Abbe numbers were about a quarter too high, and absorption near the edge was often only half the measured."}, "notes": ["The onsets share the error of HSE06's gap. In our tests on 31 oxides and halides of Zn, Cd, Ga, In, Ge, Sn or Sb, HSE06's gap was nearly always narrower than the measured one, by 0.55 eV on average.", "Coordinates of k are in the reciprocal axes of the conventional cell.", "The remaining notes are on the crystal's structure and ground state.", "The gap of a halide in r²SCAN+rVV10 is typically 25 to 35% too narrow, by our tests."], "caution": "The crystal's structure or ground state is in some doubt; see the notes after the results.", "values": {"refractive_index_at_long_wavelengths": 2.1, "electronic_permittivity": 4.39, "refractive_index_at_589_nm": 2.19, "refractive_index_at_589_nm_by_polarisation": {"nearly perpendicular to the ab plane": 2.13, "at 6° from a": 2.21, "along b": 2.24}, "birefringence_at_long_wavelengths": 0.079, "birefringence_at_589_nm": 0.107, "abbe_number": 14, "onset_of_direct_absorption_at_1_per_μm_eV": 3.36, "onset_above_band_gap_eV": 0.06, "onset_of_direct_absorption_at_10_per_μm_eV": 3.74, "direct_absorption_at_589_nm_per_μm": 0, "efficiency_of_an_ideal_solar_cell_0.5_μm_thick_by_direct_absorption_percent": 1.8}, "structure": {"cell": {"a": 16.075, "b": 6.301, "c": 9.21, "beta": 121.83}, "sites": [["Sc", "4a", 0, 0, 0], ["Ga", "8f", 0.1863, 0.5608, 0.0308], ["Cl", "4e", 0, 0.1667, 0.25], ["Cl", "8f", 0.0785, 0.3226, 0.6629], ["Cl", "8f", 0.1663, 0.1506, 0.1094]], "relaxed_in": "r²SCAN+rVV10", "starting_structure": "a calculated one from the Alexandria database"}, "ground_state": {"method": "r²SCAN+rVV10", "program": "dft", "energy_above_hull_meV_per_atom": 89, "magnetic_order": "none"}, "notes_on_the_results": {"notes": ["Every transition is moved up by 0.74 eV, which makes the least direct gap 3.34 eV, as in HSE06. The band gap in HSE06 is 3.30 eV, and without phonons nothing is absorbed between the two.", "The transition across r²SCAN+rVV10's least direct gap, at the zone-boundary point k = (0.5, 0.5, 0), is weak: its Kane energy 2|p|²/m is 0.38 eV, as a mean over polarisations. The first transition at that point whose mean Kane energy is 1 eV or more lies 1.50 eV higher.", "Some polarisation reaches 1 per μm at 3.35 eV, and at 3.58 eV all of them do, a spread of 0.23 eV. The first polarisation lies along b and the last perpendicular to the ab plane, 90° apart.", "Up to 10 eV, the mean ε₂, smoothed by 0.1 eV, has peaks of 3.1 at 3.9 eV, 4.7 at 4.9 eV and 7.3 at 6.8 eV.", "The remaining notes are on the crystal's structure and ground state.", "The crystal's relaxation moved far from the starting structure.", "The crystal's strongest bonds, judged by their lengths, formed layers before its relaxation, and now form a three-dimensional network."]}, "run_times": {"this_property": ["HSE06 single point with band energies (16 atoms, 30 k-points, bands at 5 k-points): 40 s on 16 vCPUs (Intel Xeon).", "r²SCAN+rVV10 single point with independent-particle optics (16 atoms, 45 k-points, 155 bands, k·p interpolation between the k-points): 1.7 min on 4 vCPUs (Intel Xeon).", "r²SCAN+rVV10 single point with independent-particle optics (16 atoms, 45 k-points, 1 k-point for the optics, 43 empty bands): 84 s on 4 vCPUs (Intel Xeon).", "Together these used 23 vCPU-minutes."]}}